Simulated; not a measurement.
{"formula": "Li3Y3PuSe8", "space_group": "R-3m", "property": "relaxed structure and formation energy", "method": {"name": "r²SCAN+rVV10", "program": "dft", "known_error": "On compounds of Pa to Cm in our tests, with or without rVV10, it missed over 50 measured formation enthalpies by 0.07 to 0.08 eV per atom and 147 volumes by 2.2% on average."}, "notes": ["A learned potential took the relaxation's first steps, and DFT finished it. No distortion of lower symmetry was looked for, except any that an order of spins or orbitals brings, so the crystal may be unstable against one.", "The values with spin–orbit coupling rest on a further run, with no atom moved and the spins started along c. All the others leave it out. With Pa to Cm we haven't tested the coupling's effect on the formation energy against measurement, and it can differ much between functionals and between programs.", "The hull is built from a list of measured and predicted phases of these elements, in the same method. Most of those were relaxed by a learned potential and then loosely by DFT, which in a few left the potential's cell as it was.", "In our tests the cohesive energies of 22 transition metals missed by 0.4 eV per atom on average, and a compound carries its elements' errors in proportion.", "In our tests the cohesive energies of Th to Cm missed by up to 1 eV per atom.", "The density takes Pu's mass number as 244.", "A label such as Se1 counts that element's sites, in the structure's order.", "The formation energy is relative to bcc Li, hcp Y (ferromagnetic in r²SCAN+rVV10, unlike the real metal; the moments lower that metal by about 40 meV per Y atom), distorted δ-Pu (not its usual form, antiferromagnetic in r²SCAN+rVV10, unlike the real metal) and trigonal Se.", "Our list of phases has no other structure of this formula, so none was compared.", "A partly filled 5f shell has several states in r²SCAN, and a calculation can end in one that is up to 0.1 eV per atom above the lowest, with another gap and another ranking of the magnetic orders.", "The moments on plutonium are the spins alone, without the orbital moment, which opposes the spin and is usually as large or larger. The real moments on plutonium, and their order, may be quite different, or they may vanish. With five 5f electrons plutonium's real moment is about 1 μB at most, and with six it is zero, so a larger spin here doesn't mean a larger real moment.", "Plutonium has no stable isotope, so this crystal is radioactive.", "With spin–orbit coupling a gap in r²SCAN+rVV10 is usually too narrow, so it needn't be nearer the real one than the gap without.", "r²SCAN+rVV10 can choose the wrong magnetic order, or give one to a crystal that really has none."], "caution": "Some of these results are doubtful; see the notes after them.", "values": {"formation_energy_eV_per_atom": -1.863, "energy_above_hull_meV_per_atom": 40, "cohesive_energy_eV_per_atom": 4.74, "band_gap_eV": 0.71, "gap_is_direct": false, "least_direct_gap_eV": 0.82, "density_g_per_cm3": 5.27, "volume_Å3_per_atom": 24.44, "magnetic_order": "antiferromagnetic", "kind_of_order_is_decided_in_this_method": null, "net_moment_μB_per_formula_unit": 0.0, "formation_energy_with_spin_orbit_eV_per_atom": -1.868, "band_gap_with_spin_orbit_eV": 0.56, "dimensions_of_bonding": 3, "is_polar": false, "nearest_neighbours_Å": {"Pu–Se": 2.82, "Li–Se": 2.83, "Y–Se": 2.85}, "neighbours": {"Li": "6 Se at 2.83 Å [LiSe₆ octahedron]", "Y": "6 Se (4 at 2.85 and 2 at 2.86 Å) [YSe₆ octahedron]", "Pu": "6 Se at 2.82 Å [PuSe₆ octahedron]", "Se1": "3 Li at 2.83 Å and 3 Y at 2.86 Å", "Se2": "1 Pu at 2.82 Å, 2 Li at 2.83 Å and 2 Y at 2.85 Å"}, "shortest_distances_of_other_pairs_Å": {"Li–Y": 3.97, "Li–Pu": 3.97}, "lowest_mixture_of_other_formulas": [{"formula": "LiYSe2", "space_group": "R-3m", "share_of_atoms": 0.8, "formation_energy_eV_per_atom": -1.964, "structure_is_from": "the Materials Project"}, {"formula": "PuSe2", "space_group": "P2_1/c", "share_of_atoms": 0.2, "formation_energy_eV_per_atom": -1.658, "structure_is_by_analogy": true}], "energy_above_that_mixture_meV_per_atom": 40}, "structure": {"cell": {"a": 8.137, "c": 19.179}, "sites": [["Li", "9d", 0.5, 0, 0.5], ["Y", "9e", 0.5, 0, 0], ["Pu", "3a", 0, 0, 0], ["Se", "6c", 0, 0, 0.2487], ["Se", "18h", 0.1648, 0.8352, 0.0833]], "relaxed_in": "r²SCAN+rVV10", "before_relaxation": {"source": "a calculated one from the Alexandria database", "space_group": "R-3m", "cell": {"a": 8.18, "c": 19.48}, "sites": [["Li", "9d", 0.5, 0, 0.5], ["Y", "9e", 0.5, 0, 0], ["Pu", "3a", 0, 0, 0], ["Se", "6c", 0, 0, 0.2489], ["Se", "18h", 0.1641, 0.8359, 0.0827]]}}, "notes_on_the_results": {"notes": ["Through its 6 Se, Li shares edges with 4 Li, 4 Y and 2 Pu, and corners with 6 Y. Through its 6 Se, Y shares edges with 4 Li, 4 Y and 2 Pu, and corners with 6 Li. Through its 6 Se, Pu shares edges with 6 Li and 6 Y.", "Its gap is called direct or indirect in the zone of the magnetic cell, which is twice as large as the crystal's primitive cell and folds its bands. r²SCAN puts the filled 5f levels of plutonium too high and the empty ones too low, so the real gap may be much wider than r²SCAN's.", "Its band edges weren't searched for again with spin–orbit coupling, so its gap with that may be too wide.", "A run with spin–orbit coupling can settle in several states, so it was started both afresh and from the saved density of a run without the coupling. The start from the density gives the values with the coupling, since it ended 155 meV per Pu atom below the fresh start, which had a gap of 0.35 eV. These starts can't rule out a still lower state. Each run that read the density was on the DFT code, and its time includes a repeat of the run that saved it."]}, "run_times": {"relaxation_and_ground_state": ["The learned potential PET-OMat, first guess at the structure, which DFT may not use (15 atoms): 9 s on 4 vCPUs (Intel Xeon).", "r²SCAN+rVV10 single point, 2 runs (15 atoms, spin-polarised): 95 s (4×4×4 k-mesh, light settings) and 2.3 min (3×3×3 k-mesh) on 4 vCPUs (Intel Xeon).", "r²SCAN+rVV10 single point, 6 runs (spin-polarised): from 41 s (30 atoms, 32 k-points, light settings) to 4.0 min (30 atoms, 64 k-points) on 16 vCPUs (Intel Xeon), summing to 12 min.", "r²SCAN+rVV10 relaxation, with its SCF unconverged (15 atoms, 4×4×4 k-mesh, spin-polarised, 2 steps): 4.6 min on 16 vCPUs (Intel Xeon).", "r²SCAN+rVV10 relaxation, 2 runs (spin-polarised): 4.9 min (30 atoms, 30 k-points, 4 steps) and 9.9 min (15 atoms, 4×4×4 k-mesh, 6 steps) on 16 vCPUs (Intel Xeon).", "r²SCAN+rVV10 single point with band energies, 3 runs (30 atoms, spin-polarised): from 3.8 min (24 k-points, bands at 11 k-points) to 6.2 min (64 k-points, bands at 63 k-points) on 16 vCPUs (Intel Xeon), summing to 16 min.", "r²SCAN+rVV10+SOC single point with band energies, 2 runs (30 atoms, 24 k-points, bands at 11 k-points): 18 to 39 min each on 16 vCPUs (Intel Xeon).", "Together these used 28 vCPU-hours."]}}